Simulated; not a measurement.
{"film": "amorphous In–Zn oxide (In:Zn = 2:1)", "defect": "one H in an oxygen vacancy", "method": "Plane-wave PAW DFT in VASP 6.6.1, with the potentials In_d, Ga_d_GW, Zn, O and H, at 450 eV, in a periodic amorphous cell of about 72 metal atoms, made self-consistent at the one k-point (¼, ¼, ¼). Each run begins with a rough one in PBEsol, which in a charged cell gives a BRMIX warning, as it starts from neutral atoms. Every run is a single point at a structure that r²SCAN relaxed in our DFT code, in a cell that a learned potential had quenched. A defect's structure is a minimum from a search about one site. It needn't be the lowest there, nor its charge the stable one. The cell has one defect for about 100 O, and a uniform background cancels any charge. Its O are matched to the perfect film's by the least movement, which also names any vacant site, and a distance from the defect is from the nearest of that site and its H. r²SCAN and LAK are meta-GGAs, and HSE06 is a screened hybrid. A shift is a core electron's binding energy, as XPS sees it, less its element's mean in the perfect cell. An initial-state shift has no hole, and is that of the depth of r²SCAN's 1s level, for the metals too. A shift with the hole comes from the cost in total energy of taking an electron from one atom's O 1s, In 3d, Ga 2p or Zn 2p shell and out of the cell, while the valence electrons relax, without spin, and the atoms and the other core electrons are held. That cost less the 1s level's depth is set against its mean over eight O, or two atoms of that metal, drawn at random from the perfect cell, and the difference is added to the initial-state shift. A defect's cell is aligned with the perfect one on the levels of the half of the atoms that lie furthest from the defect. The atoms described are any hydroxyl's O, the nearest metal to any H on metal and, where electrons are trapped, the nearby metal or pair of metals whose spheres gain most s electrons in r²SCAN. Beside an H, those must also match the metals that hold the electrons in our DFT code. If that leaves no O or no metal, the most changed one is added, which is that within 4 Å whose 1s level the defect moves most, up or down. In, Ga and Zn count as bonded to O within 2.65, 2.35 and 2.5 Å, and to H within 2.45, 2.2 and 2.25, and H to O within 1.3.", "film's_making": "The film is modelled by 8 cubic, periodic and stoichiometric cells of 168 atoms, with no surface and no hydrogen of their own. A learned potential cooled each from a melt, at 30 K/ps from 1,900 to 700 K, at no pressure. Most compositions were cooled more slowly, but those like this one then tend to crystallise. r²SCAN relaxed the cells to zero pressure, though a cube keeps a shear stress of about 1 GPa, and aged them: it put a vacancy (neutral, and +2) or a proton at each O, or a hydride beside each metal atom, relaxed, undid that and relaxed again, and kept any form that was over 0.04 eV lower with no O–O or metal–metal bond. A wider search can still find lower ones. A sputtered or ALD film isn't made so, and its structure may differ.", "known_errors": "An initial-state shift can have the wrong sign beside a defect: in our first 450 or so defects, r²SCAN's hole added 0.4 to 1.0 eV at a hydroxyl, and took 0.3 to 1.0 eV from a metal with trapped electrons, 0.2 ± 0.1 from a hydride's metal and 0.1 ± 0.2 from an O beside a vacancy. Beside a charged defect that was alone, with no free carriers, the shifts would be roughly 0.2 eV higher for each positive charge and lower for each negative one, which can be 100% of them, and that isn't added. The few drawn atoms leave the zero of the shifts with a hole unsure by about 0.04 eV, or 8% of a shift of 0.5 eV. In five defects' cells, a cutoff of 600 eV or four k-points moved r²SCAN's shifts by at most 0.01 eV, or 2% of their mean size. Between gases, such shifts were within about 5% of those of PySCF with all electrons, though each metal had only two or three gases. No larger cell was tried, and no second code has repeated a film.", "lab_check": "Against hydroxyls' measured O 1s shifts in eight crystalline hydroxides and oxyhydroxides, r²SCAN's were 14% (0.16 eV) off on average, mostly too small, which passes our bar of 25%. LAK's and HSE06's were 12% off. In amorphous InGaZnO₄, ZnGa₂O₄ and ZnAl₂O₄, seven separations of O 1s from a metal's line, less the same in that metal's own oxide, were 92% (0.23 eV) off in r²SCAN, which misses that bar, though the sources themselves scatter by 0.1 to 0.3 eV. The shifts of metal–metal bonds in GaSe and InSe had the right sign and were 33% too small, but are too few for a test. No shift at a vacancy or a hydride was checked.", "series": "XPS shifts: single H atoms in oxygen vacancies in amorphous In–Zn oxide (In:Zn = 2:1)", "cell": {"name": "cell 2, site 93", "atoms_with_no_defect": "In48 Zn24 O96", "side_Å": 13.0, "film's_density_g/cm³": 6.48}, "charge": "+1", "hydrogen_is": "H on metal", "metals_about_the_vacant_site_in_the_perfect_film": "In4", "atoms_within_4_Å_of_the_defect_or_described_below,_by_their_numbers_in_this_cell,_xyz_in_Å": "the vacant site: 0.28 -0.10 -0.05; H 167: 0.00 0.00 0.00; In 2: -1.29 -0.58 1.19; In 0: 0.02 1.41 -1.65; O 153: 0.50 2.39 0.13; In 47: 2.08 1.32 1.19; O 130: -0.32 -2.43 1.16; O 129: -1.75 0.39 -2.04; O 145: 1.67 0.51 -2.53; In 45: 0.25 -3.01 -0.71; O 135: -0.05 0.00 3.04; O 164: 2.64 -0.75 1.78; O 154: -2.57 1.12 1.26; O 90: 2.24 -2.46 -0.65; O 158: -0.36 -2.07 -2.56; O 86: -3.01 -1.21 -0.49; In 26: 1.08 -2.01 2.75; In 13: -1.41 3.07 1.13; O 138: 3.53 1.37 -0.24; In 12: -3.40 0.99 -0.77; O 115: -2.28 2.81 -0.77; Zn 60: 0.64 -0.59 -3.71; In 39: 3.68 0.16 -1.91; In 30: -2.43 -1.73 -2.51", "atoms": [{"line": "O 1s of atom 153", "is": "the most changed O within 4 Å", "neighbours_(and_how_many_O_each_metal_has)": "In at 2.09 Å (4 O), In at 2.18 Å (5 O), In at 2.21 Å (6 O), In at 2.26 Å (5 O)", "from_the_defect_Å": 2.44, "in_the_perfect_film": "In at 2.12 Å (5 O), In at 2.16 Å (6 O), In at 2.18 Å (5 O), In at 2.24 Å (5 O)", "moved_from_there_Å": 0.13, "initial-state_shift_in_r²SCAN_eV": 0.68, "of_which_the_change_from_the_perfect_film_eV": 0.43, "shift_with_the_hole_eV": {"r²SCAN": 0.57, "LAK": 0.58, "HSE06": 0.62}}, {"line": "In 3d of atom 2", "is": "the nearest metal to an H on metal", "neighbours": "O at 2.09, 2.13, 2.20, 2.30 and 2.48 Å; H at 1.84 Å; nearest metal In at 3.18 Å", "from_the_defect_Å": 1.84, "in_the_perfect_film": "O at 2.11, 2.12, 2.13, 2.18, 2.30 and 2.44 Å; nearest metal In at 3.14 Å", "moved_from_there_Å": 0.13, "initial-state_shift_in_r²SCAN_eV": 0.22, "of_which_the_change_from_the_perfect_film_eV": 0.17, "shift_with_the_hole_eV": {"r²SCAN": 0.04, "LAK": 0.05, "HSE06": 0.03}}], "other_atoms_within_4_Å": {"columns": "the atom (and its neighbours), its distance from the defect in Å, its initial-state shift in r²SCAN, and the change in that from the perfect film, in eV", "rows": ["In 0 (4 O and 1 H, was 5 O) 2.17 0.13 0.38", "In 47 (5 O) 2.61 0.32 0.36", "O 130 (In3) 2.70 -0.04 0.15", "O 129 (In4) 2.71 -0.33 0.15", "O 145 (In2Zn) 2.90 -0.23 0.23", "In 45 (5 O) 2.99 -0.08 0.18", "O 135 (In4) 3.04 0.08 0.01", "O 164 (In4) 3.06 0.10 0.11", "O 154 (In4) 3.08 0.47 0.01", "O 90 (In3, was In4) 3.12 -0.87 -0.21", "O 158 (In3Zn) 3.26 0.03 -0.05", "O 86 (In4) 3.28 0.58 -0.08", "In 26 (6 O) 3.48 0.06 0.05", "In 13 (5 O) 3.56 0.32 0.19", "O 138 (In2Zn) 3.57 -0.51 0.19", "In 12 (6 O) 3.62 0.14 0.10", "O 115 (In3) 3.70 -0.30 0.17", "Zn 60 (4 O) 3.71 -0.16 0.04", "In 39 (5 O, was 6 O) 3.89 -0.19 0.21", "In 30 (5 O) 3.90 0.17 -0.12"]}, "initial-state_shifts_in_r²SCAN_of_the_cell's_95_O": {"mean_change_from_the_perfect_film_of_the_12_within_4_Å_eV": 0.09, "greatest_eV": {"here": 0.82, "at_the_same_sites_in_the_perfect_film": 0.72}, "number_over_+0.8_eV": {"here": 1, "at_the_same_sites_in_the_perfect_film": 0}}, "rough_addition_to_the_shifts_beside_the_defect_if_it_were_alone,_with_no_background_or_free_carriers,_as_a_point_charge_in_the_film's_calculated_static_permittivity_eV": 0.18, "mean_seconds_for_one_hole_on_16_vCPUs,_with_the_last_two_starting_from_r²SCAN's_orbitals": {"the start in PBEsol": 282, "r²SCAN": 546, "LAK": 680, "HSE06": 2898}, "run_times": ["r²SCAN ground state, with core levels and field gradients, in VASP, 2 runs (168 atoms): 731 to 881 s each on 16 vCPUs (AMD EPYC, Intel Xeon).", "single points with a core hole in r²SCAN, then LAK, then HSE06, in VASP, 2 runs (168 atoms): 4,278 to 4,536 s each on 16 vCPUs (AMD EPYC).", "LAK ground state, with core levels and field gradients, in VASP (168 atoms): 1,014 s on 16 vCPUs (AMD EPYC).", "HSE06 ground state, with core levels and field gradients, in VASP (168 atoms): 2,917 s on 16 vCPUs (AMD EPYC)."]}